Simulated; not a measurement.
{"formula": "SrNi5In", "space_group": "R-3m", "property": "Bader charges", "method": {"name": "r²SCAN, with Bader's analysis of the density", "program": "our DFT code", "known_error": "In our tests on over 100 crystals, our DFT code's and VASP's mean charges of an element differed by 0.01 e in the median, and by about 0.3 e at most, in perchlorates, where our DFT code's match a calculation with all the electrons."}, "notes": ["Sites are numbered by element in the order of the structure's list, and are given only where an element's atoms differ by 0.05 e or more.", "A Bader charge is not an oxidation state: in a salt it's usually smaller, and in an alloy it also counts how the atoms share the space.", "Our own script averages the atoms' charges, and gives any maximum of the density on a bond between two like atoms of a non-metal or metalloid to those atoms.", "Electrons between the atoms, as in an electride, count as an atom's unless the density has a maximum there.", "The remaining notes are on the crystal's structure and ground state.", "r²SCAN can give a metal moments that are too large, or that the real one lacks, and can choose the wrong order."], "caution": "The crystal's structure or ground state is in some doubt; see the notes after the results.", "structure": {"cell": {"a": 4.926, "c": 29.732}, "sites": [["Sr", "3a", 0, 0, 0], ["Sr", "3b", 0, 0, 0.5], ["Ni", "6c", 0, 0, 0.1657], ["Ni", "6c", 0, 0, 0.2989], ["Ni", "18h", 0.1662, 0.8338, 0.9004], ["In", "6c", 0, 0, 0.3894]], "relaxed_in": "r²SCAN", "starting_structure": "a calculated one, made by putting other elements into a structure from the Materials Project or the Crystallography Open Database and relaxing it with the learned potential PET-OMat"}, "values": {"mean_charges_e": {"Sr": 1.27, "Ni": -0.3, "In": 0.24}, "charges_of_unlike_sites_e": {"Ni1": -0.21, "Ni2": -0.43, "Ni3": -0.29}, "mean_basin_volumes_Å3": {"Sr": 15.8, "Ni": 13.8, "In": 19.2}}, "ground_state": {"method": "r²SCAN", "program": "our DFT code", "energy_above_hull_meV_per_atom": 92, "magnetic_order": "antiferromagnetic", "kind_of_order_is_decided_in_this_method": false}, "notes_on_the_results": {"notes": ["The remaining notes are on the crystal's structure and ground state.", "The magnetic order is undecided, since the lowest states are too close to rank with confidence."]}, "run_times": {"this_property": ["Our DFT code, r²SCAN single point with Bader charges (28 atoms, 200 k-points, spin-polarised): 72 s on 16 vCPUs (AMD EPYC)."]}}